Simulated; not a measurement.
{"formula": "MgFe3Ru3P4", "space_group": "P-6m2", "property": "electric field gradients and quadrupole couplings", "method": {"name": "r²SCAN", "program": "dft", "known_error": "In our tests on 74 crystals, none a known magnet or with a U, 83 quadrupole couplings lay typically 10% from the measured ones, but small ones can be far off, and in four salts with nearly degenerate d orbitals Fe's Mössbauer splittings were mostly 1.6 to 3 times too large."}, "notes": ["The gradients are for atoms at rest. Vzz is the tensor's principal value of largest size. A coupling is the size of eQVzz/h, for the isotope's tabulated quadrupole moment Q (Stone, IAEA, INDC(NDS)-0833, 2021). A site's number counts its element's sites in the structure's order.", "The remaining notes are on the crystal's structure and ground state.", "r²SCAN puts the magnetic metals Cr, Fe and Co too low in energy beside many of their compounds, so one that has been made can seem unstable, most of all where that element is among its competing phases.", "r²SCAN can give a metal moments that are too large, or that the real one lacks, and can choose the wrong order."], "caution": "Some of these results are doubtful; see the notes after them.", "structure": {"cell": {"a": 7.034, "c": 3.345}, "sites": [["Mg", "1a", 0, 0, 0], ["Fe", "3j", 0.547, 0.453, 0], ["Ru", "3k", 0.1972, 0.8028, 0.5], ["P", "1c", "1/3", "2/3", 0], ["P", "3k", 0.8192, 0.1808, 0.5]], "relaxed_in": "r²SCAN", "starting_structure": "a calculated one from the Open Quantum Materials Database"}, "values": {"sites": {"Mg": {"Vzz_1e21_V_per_m2": 0.51, "asymmetry": 0.05, "Vzz_axis": "along c", "isotope": "25Mg", "quadrupole_coupling_size_MHz": 2.45, "highest_NQR_line_MHz": 0.735}, "Fe": {"Vzz_1e21_V_per_m2": 4.55, "asymmetry": 0.76}, "Ru": {"Vzz_1e21_V_per_m2": 6.14, "asymmetry": 0.85, "isotope": "101Ru", "quadrupole_coupling_size_MHz": 68.3, "highest_NQR_line_MHz": 18.5}, "P1": {"Vzz_1e21_V_per_m2": -3.1, "asymmetry": 0.01}, "P2": {"Vzz_1e21_V_per_m2": -3.47, "asymmetry": 0.11}}}, "ground_state": {"method": "r²SCAN", "program": "dft", "energy_above_hull_meV_per_atom": 17, "magnetic_order": "antiferromagnetic"}, "notes_on_the_results": {"notes": ["At Fe, Ru, P1 and P2, a coarser mesh of k-points may change the gradient by up to a quarter, or by 0.04 × 10²¹ V/m² where it is small.", "The gradients are those of the magnetic state, whose order, uneven filling of the orbitals or slight distortion can give a site a gradient or an asymmetry that the structure's symmetry forbids. Where it makes a site's atoms differ, the largest is given. Vzz runs from +3.98 to +4.55 at Fe, from +5.57 to +6.14 at Ru and from −3.47 to −3.35 at P2. An NQR line leaves out the hyperfine field of that order, which would split it.", "Where the asymmetry is near 1, Vzz's sign and axis say little."]}, "run_times": {"this_property": ["r²SCAN single point with electric field gradients, 2 runs (22 atoms, spin-polarised): 80 s (300 k-points) and 2.5 min (672 k-points) on 16 vCPUs (AMD EPYC)."]}}